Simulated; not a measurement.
{"formula": "PrRu4P12", "space_group": "Im-3", "property": "the elastic constants, and the bulk, shear and Young's moduli", "method": {"name": "small strains, starting from the crystal as relaxed in revTPSS", "program": "VASP 6.6.1", "run_in": "revTPSS", "as_run": ["VASP strained the relaxed crystal, in revTPSS."], "in_general": "The cell is strained slightly along each independent direction, its atoms are relaxed, and the elastic constants are read from the stresses, in the ground state's own method and magnetic order. The moduli are Hill's means for a dense polycrystal at 0 K. They say how a perfect crystal gives at first, and nothing of when it yields or breaks. Our DFT code, VASP or ABINIT gives the forces and stresses, and our own scripts fit the constants to them. Outside our DFT code they also relax the atoms, and they correct VASP's stress for its cutoff.", "caveats": ["Our PAW files hold the 4f electrons of Pr in the core, as those of a trivalent ion, so its 4f moments and levels are left out unless a method treats that shell by name."]}, "notes": ["VASP strained the relaxed crystal, in revTPSS."], "structure": {"cell": {"a": 8.039}, "sites": [["Pr", "2a", 0, 0, 0], ["Ru", "8c", 0.25, 0.25, 0.25], ["P", "24g", 0, 0.1441, 0.3582]], "relaxed_in": "revTPSS", "starting_structure": "a calculated one from the Materials Project"}, "values": {"bulk_modulus_in_GPa": 173, "shear_modulus_in_GPa": 102, "Young's_modulus_in_GPa": 257}, "notes_on_the_results": {"notes": ["Elastic constants in GPa (atoms relaxed under strains of about 2%): C₁₁ = 310, C₁₂ = 105, C₄₄ = 103.", "A polycrystal, by Hill's mean: bulk modulus 173 GPa, shear modulus 102 GPa, Young's modulus 257 GPa, Poisson's ratio 0.25."]}, "run_times": {"this_calculation": ["The learned potential PET-OMat, finite-difference Hessian to precondition DFT's relaxation, 2 runs (17 atoms): 11 s each on 4 vCPUs (AMD EPYC).", "VASP, revTPSS relaxation in a fixed cell for the elastic constants, 2 runs (17 atoms, 9×9×9 k-mesh): 15 min (3 steps) and 30 min (4 steps) on 32 vCPUs.", "Together these used 24 vCPU-hours."]}}